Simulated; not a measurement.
{"formula": "KWF5", "space_group": "C2/c", "property": "band gap", "method": {"name": "HSE06, without phonons or spin–orbit coupling", "program": "dft", "known_error": "In our one test on a magnet of a 4d or 5d metal HSE06's gap was about 2 eV wider than the measured one, and in 44 magnetic insulators of 3d metals it missed by 0.7 eV on average."}, "notes": ["Excitations within a partly filled d shell can absorb light far below this gap.", "Spin–orbit coupling, which is left out, may change this gap.", "An atomic sphere holds only a third to three quarters of a 4d or 5d ion's spin.", "Coordinates of k are in the reciprocal axes of the conventional cell.", "The remaining notes are on the crystal's structure and ground state.", "The gap in r²SCAN+U may be too narrow, but a U on Mo or W can also open a gap in a crystal that is really a metal.", "The magnetic orders were compared without spin–orbit coupling, which is strong on W, and can change which is lowest.", "r²SCAN+U can choose the wrong magnetic order, or give one to a crystal that really has none."], "caution": "The crystal's structure or ground state is in some doubt; see the notes after the results.", "structure": {"cell": {"a": 9.971, "b": 7.339, "c": 8.012, "beta": 115.18}, "sites": [["K", "4e", 0, 0.4647, 0.25], ["W", "4a", 0, 0, 0], ["F", "4e", 0, 0.0759, 0.25], ["F", "8f", 0.0108, 0.262, 0.9692], ["F", "8f", 0.2136, 0.0145, 0.6152]], "relaxed_in": "r²SCAN+U (U = 3 eV on W)", "starting_structure": "a calculated one from the Alexandria database"}, "values": {"band_gap_eV": 2.59, "gap_type": "indirect, but nearly direct", "valence_top_at": "zone-boundary point k = (0.5, 0.5, −0.5)", "conduction_bottom_at": "zone-boundary point k = (0.5, 0.5, 0)", "least_direct_gap_eV": 2.6, "least_direct_gap_at": "zone-boundary point k = (0.5, 0.5, −0.5)", "band_gap_with_spin_orbit_eV": null, "sizes_of_the_largest_moments_within_atomic_spheres_μB": {"W": 0.89}}, "ground_state": {"method": "r²SCAN+U", "program": "dft", "energy_above_hull_meV_per_atom": 16, "band_gap_eV": 2.73, "band_gap_with_spin_orbit_eV": 2.66, "magnetic_order": "antiferromagnetic"}, "notes_on_the_results": {"notes": ["HSE06 with spin–orbit coupling isn't set up here for magnets. The change that the coupling makes in r²SCAN+U would leave a gap of 2.52 eV, but what it does to this partly filled shell there needn't hold in HSE06.", "The remaining notes are on the crystal's structure and ground state.", "The lowest calculated mixture of competing phases rests on the fitted energy of W, with which that metal's compounds are usually off by 0.1 eV for each of its atoms, and seldom by over 0.3. Alloys and other metal-rich compounds of W are left out in r²SCAN+U, and one of them might lower the mixture."]}, "run_times": {"this_property": ["HSE06 single point with band energies, 2 runs (14 atoms, 32 k-points, spin-polarised): 46 s (bands at 7 k-points) and 53 s (bands at 4 k-points) on 16 vCPUs (Intel Xeon).", "PBEsol+U single point, 2 runs (14 atoms, 12 k-points, spin-polarised): 14 to 16 s each on 4 vCPUs (Intel Xeon).", "PBEsol+U search for the lowest filling of the orbitals (14 atoms, 12 k-points, spin-polarised, light settings): 64 s on 4 vCPUs (Intel Xeon).", "Together these used 33 vCPU-minutes."]}}